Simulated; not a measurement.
{"material": "amorphous As₃₅Ge₁₃Se₅₂", "family": "infrared chalcogenide glasses", "design": {"base": "Se", "second": "As", "second_percent": 35, "third": "Ge", "third_percent": 13, "fourth": null, "fourth_percent": 0}, "nominal_atomic_percent": {"As": 35.0, "Ge": 13.0, "Se": 52.0}, "method": "One cell of this glass, which learned potentials quenched from the melt and DFT then relaxed. One cell's values scatter about the glass's. The melts were cooled under a load, which was chosen to bring six trial glasses near their measured densities. So fast a quench leaves more disorder than a real glass has, and the composition may really crystallise or unmix. VASP then calculated the cells in r²SCAN+rVV10 at one k-point, without spin. A cell counts as relaxed if no force is over 0.15 eV/Å. A learned potential proposes how the ions follow a strain or a field, and directions in which it slides are pinned. That can leave one cell's modulus a fifth too high. The moduli are Voigt's averages, an upper bound. Neighbours are counted within 0.4 Å of the sum of their covalent radii but not across four-membered rings, and their means are over the atoms. The mean bond length averages each kind of bond's median. The formation energy is from the elements' crystals and molecules, whose runs had their own cutoff and k-meshes, with no correction. The electrons' responses are plain r²SCAN's. The spectrum is of independent electrons on a finer mesh, with the empty bands raised by HSE06's shift. Tauc's line is fitted where α is 100,000 to 400,000 per cm. The index is at 1550 nm, from that spectrum alone. The index leaves out the defects' absorption, below the Tauc gap or under 0.25 eV in r²SCAN. A nearly gapless cell's index can be a fifth from the others'.", "check_against_measurements": {"summary": "Against measurements on chalcogenide films and glasses, this method's mean error, and its root-mean-square error in a change, were: density 3% low and 4% (32 cases, and 1 with no value); Young's modulus 14% low and 20% (32 cases); index 7% high and 11% (18 cases); dielectric constant κ 4% high and 24% (8 cases, and 2 with no value); Tauc gap 22% low and 29% (27 cases). Over amorphous materials of all sorts, they were 1% high and 2% for 50 bond lengths, and 1% high and 13% for 53 coordination numbers. Between like materials the Tauc gap did no better than predicting no change. There were too few cases to judge dielectric constant κ. No formation energy or thermal conductivity was compared.", "properties": {"density": {"bar": "met", "least_change_taken_as_resolved": "10%"}, "Young's modulus": {"bar": "missed, with an error in a change of 20%, against a bar of 13% and 44% for predicting no change", "least_change_taken_as_resolved": "22%"}, "refractive index": {"bar": "missed, with an error in a change of 11%, against a bar of 3.5% and 22% for predicting no change", "least_change_taken_as_resolved": "13%"}, "mean bond length": {"bar": "missed, with an error in a change of 2.7% among films, against a bar of 2% and 22% for predicting no change", "least_change_taken_as_resolved": "4%"}, "mean coordination number": {"bar": "missed, with an error in a change of 13% (15% among films), against a bar of 10% and 69% for predicting no change", "least_change_taken_as_resolved": "17%"}}, "failed": {"Tauc gap, between like materials": "an error in a change of 29%, against a bar of 9% and 24% for predicting no change"}}, "atoms_in_the_cell": {"As": 36, "Ge": 13, "Se": 53}, "density_g_per_cm3": 4.433, "youngs_modulus_gpa": 17.081, "mean_coordination": 2.588, "mean_bond_length_angstrom": 2.424, "formation_energy_ev_per_atom": -0.062, "static_dielectric_constant": 12.461, "refractive_index": 2.85, "tauc_gap_ev": 1.498, "bulk_modulus_gpa": 16.103, "shear_modulus_gpa": 6.455, "electronic_dielectric_constant": 8.899, "hse06_gap_between_levels_at_gamma_ev": 0.633, "failures": [], "structure_from_the_learned_potential": {"cubic_cell_side_angstrom": 14.396, "positions_angstrom": {"As": [[3.893, 3.525, 4.303], [2.574, 9.353, 7.328], [1.98, 6.946, 13.081], [11.492, 5.425, 7.841], [5.2, 13.754, 4.346], [0.7, 11.149, 11.3], [11.947, 2.432, 6.022], [13.718, 6.026, 1.464], [2.052, 12.798, 8.614], [11.911, 1.191, 12.711], [12.854, 11.588, 12.399], [10.109, 4.138, 6.228], [12.616, 7.948, 2.64], [6.236, 6.313, 5.322], [8.794, 2.264, 11.51], [11.449, 1.088, 0.792], [6.76, 13.992, 6.301], [10.306, 0.649, 6.696], [1.169, 8.527, 4.182], [0.222, 4.094, 4.352], [2.57, 8.505, 9.788], [13.267, 2.599, 9.94], [1.028, 1.305, 9.929], [11.141, 9.327, 6.195], [10.488, 4.664, 9.972], [0.405, 13.161, 1.198], [3.04, 0.085, 6.995], [3.888, 9.768, 12.626], [2.279, 5.357, 3.795], [8.809, 3.347, 2.186], [0.001, 9.645, 2.34], [4.705, 5.709, 7.21], [8.541, 9.548, 9.507], [13.285, 3.709, 7.736], [12.979, 13.318, 2.868], [9.529, 7.743, 1.703]], "Ge": [[9.602, 8.777, 13.04], [1.862, 1.148, 2.692], [4.484, 4.497, 13.002], [8.103, 1.536, 3.75], [5.164, 12.519, 13.165], [5.877, 1.06, 12.961], [1.609, 5.197, 11.315], [11.004, 9.608, 9.908], [10.05, 11.479, 6.653], [5.539, 9.897, 5.428], [7.932, 9.48, 4.86], [6.481, 5.811, 9.833], [11.256, 3.602, 2.885]], "Se": [[11.646, 11.853, 10.356], [13.734, 4.448, 11.417], [8.427, 6.988, 14.07], [9.162, 1.717, 0.467], [12.407, 8.851, 8.137], [5.192, 14.257, 8.077], [13.199, 11.168, 3.842], [7.459, 8.517, 2.729], [14.084, 7.217, 13.798], [10.449, 9.745, 0.639], [4.994, 10.676, 0.212], [3.738, 0.056, 13.156], [9.301, 2.762, 9.2], [9.993, 0.159, 11.714], [5.817, 3.981, 8.526], [8.742, 6.328, 10.405], [6.822, 14.232, 2.643], [8.431, 11.722, 8.426], [11.467, 8.114, 11.692], [1.493, 5.21, 6.06], [0.32, 8.877, 10.575], [2.076, 6.212, 9.188], [11.672, 4.95, 0.802], [0.873, 1.78, 4.724], [7.199, 13.592, 13.633], [8.952, 11.596, 4.536], [5.86, 4.734, 3.567], [4.783, 11.427, 11.089], [2.304, 2.123, 8.038], [6.645, 1.477, 10.757], [9.062, 8.139, 6.506], [4.897, 11.412, 3.723], [6.907, 1.952, 5.763], [2.181, 13.209, 2.857], [13.617, 7.291, 4.737], [8.173, 10.234, 11.824], [1.832, 10.812, 13.377], [3.133, 5.554, 0.282], [5.719, 7.568, 8.413], [13.605, 13.907, 12.47], [10.09, 0.329, 4.332], [4.622, 10.626, 7.525], [11.251, 13.114, 1.162], [0.507, 1.135, 0.742], [3.819, 2.368, 2.205], [6.131, 3.161, 14.097], [10.583, 5.52, 4.329], [1.051, 11.192, 7.142], [4.458, 7.882, 4.735], [5.362, 6.402, 11.889], [11.759, 13.122, 6.818], [3.054, 3.298, 11.577], [14.335, 13.895, 8.799]]}}, "structure_relaxed_by_dft": {"cubic_cell_side_angstrom": 14.312, "positions_angstrom": {"As": [[3.965, 3.578, 4.117], [2.489, 9.302, 7.26], [2.053, 6.977, 13.058], [11.442, 5.422, 7.81], [5.208, 13.751, 4.327], [0.633, 11.09, 11.232], [12.236, 2.397, 6.132], [13.52, 6.015, 1.444], [1.941, 12.758, 8.561], [11.741, 1.128, 12.69], [12.719, 11.454, 12.396], [10.288, 3.974, 6.153], [12.407, 7.958, 2.621], [6.214, 6.24, 5.302], [8.721, 2.258, 11.344], [11.332, 0.92, 0.833], [6.714, 14.0, 6.316], [10.482, 0.647, 6.715], [1.221, 8.239, 3.856], [0.127, 4.019, 4.217], [2.532, 8.407, 9.716], [13.193, 2.632, 10.006], [1.038, 1.344, 9.914], [11.119, 9.253, 6.186], [10.388, 4.673, 9.92], [0.43, 13.11, 1.04], [2.953, 0.119, 6.919], [3.862, 9.746, 12.443], [2.175, 5.371, 3.649], [8.807, 3.382, 2.157], [14.242, 9.546, 2.108], [4.552, 5.555, 7.073], [8.427, 9.389, 9.432], [13.369, 3.836, 7.872], [13.015, 13.184, 2.838], [9.358, 7.55, 1.774]], "Ge": [[9.489, 8.558, 12.979], [1.937, 1.179, 2.505], [4.476, 4.502, 12.972], [8.142, 1.629, 3.786], [5.151, 12.477, 13.155], [5.873, 1.097, 12.955], [1.569, 5.188, 11.346], [10.872, 9.433, 9.893], [10.033, 11.401, 6.64], [5.511, 9.899, 5.475], [7.872, 9.439, 4.877], [6.341, 5.764, 9.774], [11.305, 3.533, 2.727]], "Se": [[11.447, 11.696, 10.383], [13.655, 4.384, 11.6], [8.244, 6.838, 14.044], [9.088, 1.679, 0.474], [12.363, 8.79, 8.15], [5.075, 14.193, 8.057], [13.362, 11.06, 3.837], [7.331, 8.498, 2.732], [14.093, 7.365, 13.839], [10.464, 9.44, 0.659], [4.976, 10.526, 0.165], [3.728, 0.108, 13.203], [9.193, 2.829, 9.045], [9.897, 0.138, 11.527], [5.586, 3.905, 8.566], [8.581, 6.288, 10.412], [6.902, 14.203, 2.675], [8.409, 11.636, 8.398], [11.362, 7.886, 11.635], [1.406, 5.191, 5.894], [0.314, 8.774, 10.623], [1.883, 6.14, 9.148], [11.546, 4.956, 0.641], [1.026, 1.798, 4.588], [7.188, 13.536, 13.632], [8.955, 11.514, 4.505], [5.853, 4.869, 3.368], [4.828, 11.463, 11.017], [2.146, 2.172, 7.897], [6.553, 1.435, 10.698], [9.032, 8.052, 6.461], [4.952, 11.393, 3.706], [6.893, 2.063, 5.776], [2.276, 13.169, 2.656], [13.523, 7.447, 4.749], [8.039, 10.015, 11.78], [1.875, 10.878, 13.271], [3.161, 5.576, 0.366], [5.513, 7.436, 8.268], [13.449, 13.791, 12.388], [10.215, 0.516, 4.337], [4.47, 10.653, 7.513], [11.148, 12.886, 1.272], [0.473, 1.198, 0.637], [3.902, 2.405, 2.039], [6.24, 3.25, 13.983], [10.737, 5.431, 4.301], [0.93, 11.106, 7.138], [4.437, 7.847, 4.808], [5.229, 6.431, 11.806], [11.828, 12.957, 6.733], [2.967, 3.253, 11.658], [14.168, 13.892, 8.806]]}}, "run_times": ["melt and quench on a learned NEP in LAMMPS, and an anneal on PET-MAD-S 1.6, 6 runs (98 to 102 atoms): 989 to 1,809 s each on 4 vCPUs (AMD EPYC).", "r²SCAN+rVV10 relaxation in VASP, 6 runs (98 to 102 atoms): 488 to 1,731 s each on 16 vCPUs (AMD EPYC, Intel Xeon).", "r²SCAN response to a field in VASP, 4 runs (98 to 102 atoms): 1,156 to 3,059 s each on 16 vCPUs (AMD EPYC, Intel Xeon).", "r²SCAN+rVV10 force constants in VASP, 4 runs (98 to 102 atoms): 624 to 737 s each on 16 vCPUs (AMD EPYC).", "r²SCAN+rVV10 elastic constants in VASP, 6 runs (98 to 102 atoms): 666 to 1,171 s each on 16 vCPUs (AMD EPYC, Intel Xeon).", "HSE06 levels in VASP, 4 runs (98 to 102 atoms): 275 to 319 s each on 16 vCPUs (AMD EPYC).", "r²SCAN optical spectrum in VASP, 4 runs (98 to 102 atoms): 355 to 596 s each on 16 vCPUs (AMD EPYC, Intel Xeon)."]}